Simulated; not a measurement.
{"series": "Mo on Ta's site in different crystals", "what_changes": "the host, in order of its band gap", "about": "These values are gathered from the members' own records, and the series may have further members that aren't given here. A pair of members is compared in the methods that have both. The methods disagree on it if two put it in opposite orders, each by more than any stated margin, and it's otherwise too close to tell if one is within that margin. Signs are counted likewise. A percentage is null where the mean size is within the margin. Agreement between methods doesn't show that they're right.", "quantities": [{"quantity": "the donor level, at which it stops being positive, in eV below the conduction-band bottom", "methods_and_checks": ["Each member is one guest atom in a supercell at one k-point, corrected for the cell's size, and usually by a larger cell in r²SCAN, which in narrow gaps has four. With VASP its structures were searched for in PBEsol and relaxed in r²SCAN, with rVV10 where that is named. The hybrids HSE06 and DD-RSH-CAM, in our DFT code, start mainly from those and from each other's, and r²SCAN's levels are set against HSE06's band edges, so the three aren't independent. Spin–orbit coupling is left out. Where an element has several sites, members may be on different ones. A value that isn't settled is left out, and the members' own records have further doubts. On 104 measured levels r²SCAN was 14% of the gap off on average, which passed our mark. It missed on 3d metals on a site and in Ge. On 105 measured levels HSE06 was 13% of the gap off on average, which passed our mark. It missed on 3d metals on a site, on interstitials and in Ge. On 98 measured levels DD-RSH-CAM was 16% of the gap off on average, which passed our mark. It missed on 3d metals on a site, on interstitials, in Ge, on single acceptors, on interstitial hydrogen and on 3d metals. The tests of the method as it's run here weren't blind: the calculation, and our rules for which values count, were refined after results on those cases had been seen, though nothing was fitted to them. In earlier blind tests against measurement, all three passed our mark on hydrogen and missed it on single donors, and r²SCAN passed it on 3d metals and missed it on single acceptors. A level in the gap is never negative, so the tally of signs says nothing here."], "members": [{"member": "Ta3N5 (Cmcm)", "r²SCAN": 0.5, "HSE06": 0.6, "DD-RSH-CAM": 0.64}, {"member": "SrBi2Ta2O9 (Cmc2_1)", "r²SCAN": 1.11, "HSE06": 1.31, "DD-RSH-CAM": 1.79}, {"member": "Ta2O5 (C2/c)", "note": "It has no larger supercell.", "r²SCAN": 1.7, "HSE06": 1.89, "DD-RSH-CAM": 2.42}, {"member": "LiTaO3 (R3c)", "note": "It isn't settled in DD-RSH-CAM.", "r²SCAN": 1.85, "HSE06": 2.02}], "agreement": {"margin": 0.05, "all methods": {"on_each_member's_sign": {"agree": 4, "disagree": 0}, "on_each_pair's_order": {"agree": 6, "disagree": 0}}, "HSE06 against r²SCAN": {"on_each_member's_sign": {"agree": 4, "disagree": 0}, "on_each_pair's_order": {"agree": 6, "disagree": 0}, "mean_difference": 0.165, "mean_absolute_difference_as_percent_of_the_mean_size": 12.8, "mean_absolute_difference_in_changes_between_members_as_percent_of_their_mean_size": 6.9}, "DD-RSH-CAM against r²SCAN": {"on_each_member's_sign": {"agree": 3, "disagree": 0}, "on_each_pair's_order": {"agree": 3, "disagree": 0}, "mean_difference": 0.513, "mean_absolute_difference_as_percent_of_the_mean_size": 46.5, "mean_absolute_difference_in_changes_between_members_as_percent_of_their_mean_size": 48.3}}}, {"quantity": "the acceptor level, at which it turns negative, in eV above the valence-band top", "methods_and_checks": ["Each member is one guest atom in a supercell at one k-point, corrected for the cell's size, and usually by a larger cell in r²SCAN, which in narrow gaps has four. With VASP its structures were searched for in PBEsol and relaxed in r²SCAN, with rVV10 where that is named. The hybrids HSE06 and DD-RSH-CAM, in our DFT code, start mainly from those and from each other's, and r²SCAN's levels are set against HSE06's band edges, so the three aren't independent. Spin–orbit coupling is left out. Where an element has several sites, members may be on different ones. A value that isn't settled is left out, and the members' own records have further doubts. On 104 measured levels r²SCAN was 14% of the gap off on average, which passed our mark. It missed on 3d metals on a site and in Ge. On 105 measured levels HSE06 was 13% of the gap off on average, which passed our mark. It missed on 3d metals on a site, on interstitials and in Ge. On 98 measured levels DD-RSH-CAM was 16% of the gap off on average, which passed our mark. It missed on 3d metals on a site, on interstitials, in Ge, on single acceptors, on interstitial hydrogen and on 3d metals. The tests of the method as it's run here weren't blind: the calculation, and our rules for which values count, were refined after results on those cases had been seen, though nothing was fitted to them. In earlier blind tests against measurement, all three passed our mark on hydrogen and missed it on single donors, and r²SCAN passed it on 3d metals and missed it on single acceptors. A level in the gap is never negative, so the tally of signs says nothing here."], "members": [{"member": "Ta3N5 (Cmcm)", "r²SCAN": 1.99, "HSE06": 1.95, "DD-RSH-CAM": 1.93}, {"member": "SrBi2Ta2O9 (Cmc2_1)", "r²SCAN": 3.51, "HSE06": 3.41, "DD-RSH-CAM": 3.37}, {"member": "Ta2O5 (C2/c)", "note": "It has no larger supercell.", "r²SCAN": 3.5, "HSE06": 3.41, "DD-RSH-CAM": 3.82}, {"member": "LiTaO3 (R3c)", "note": "It isn't settled in DD-RSH-CAM.", "r²SCAN": 3.83, "HSE06": 3.71}], "agreement": {"margin": 0.05, "all methods": {"on_each_member's_sign": {"agree": 4, "disagree": 0}, "on_each_pair's_order": {"agree": 5, "disagree": 0, "too_close_to_tell": 1}}, "HSE06 against r²SCAN": {"on_each_member's_sign": {"agree": 4, "disagree": 0}, "on_each_pair's_order": {"agree": 5, "disagree": 0, "too_close_to_tell": 1}, "mean_difference": -0.0875, "mean_absolute_difference_as_percent_of_the_mean_size": 2.7, "mean_absolute_difference_in_changes_between_members_as_percent_of_their_mean_size": 4.5}, "DD-RSH-CAM against r²SCAN": {"on_each_member's_sign": {"agree": 3, "disagree": 0}, "on_each_pair's_order": {"agree": 2, "disagree": 0, "too_close_to_tell": 1}, "mean_difference": 0.04, "mean_absolute_difference_as_percent_of_the_mean_size": 5.8, "mean_absolute_difference_in_changes_between_members_as_percent_of_their_mean_size": 30.3}}}, {"quantity": "formation energy from the elements at 0 K, with the Fermi level in mid-gap, in eV", "methods_and_checks": ["The guest comes from its element at 0 K, and any atom that it replaces returns to its own, so no compound limits their chemical potentials. The Fermi level is in the middle of HSE06's gap, and each method has its own lowest charge there. The elements have r²SCAN's structures and magnetic orders in each method, but for weak moments and moves worth under 0.05 eV, and any change that r²SCAN found in a larger supercell is added in each. Unless it's noted otherwise, the r²SCAN and rev-vdW-DF2 values are VASP's, shifted by our DFT code's difference from it on single points in r²SCAN. The HSE06 value comes from the same code and supercells as its levels, with no dispersion forces. The rev-vdW-DF2 value comes from single points in VASP on r²SCAN's structures and spins, at each charge within 0.5 eV of the lowest in r²SCAN. HSE06's and rev-vdW-DF2's formation energies haven't been checked against measurements."], "members": [{"member": "Ta3N5 (Cmcm)", "note": "HSE06's value rests on elemental Mo and Ta, and a hybrid is poorly suited to a metal with partly filled d bands.", "r²SCAN": 2.44, "HSE06": 2.6, "rev-vdW-DF2": 2.27}, {"member": "SrBi2Ta2O9 (Cmc2_1)", "note": "HSE06's value rests on elemental Mo and Ta, and a hybrid is poorly suited to a metal with partly filled d bands.", "r²SCAN": 2.99, "HSE06": 3.26, "rev-vdW-DF2": 2.7}, {"member": "Ta2O5 (C2/c)", "note": "HSE06's value rests on elemental Mo and Ta, and a hybrid is poorly suited to a metal with partly filled d bands. It has no larger supercell.", "r²SCAN": 3.27, "HSE06": 3.5, "rev-vdW-DF2": 2.97}, {"member": "LiTaO3 (R3c)", "r²SCAN": 3.32, "rev-vdW-DF2": 3.04}], "agreement": {"margin": 0.1, "all methods": {"on_each_member's_sign": {"agree": 4, "disagree": 0}, "on_each_pair's_order": {"agree": 5, "disagree": 0, "too_close_to_tell": 1}}, "rev-vdW-DF2 against r²SCAN": {"on_each_member's_sign": {"agree": 4, "disagree": 0}, "on_each_pair's_order": {"agree": 5, "disagree": 0, "too_close_to_tell": 1}, "mean_difference": -0.26, "mean_absolute_difference_as_percent_of_the_mean_size": 8.7, "mean_absolute_difference_in_changes_between_members_as_percent_of_their_mean_size": 13.7}, "HSE06 against r²SCAN": {"on_each_member's_sign": {"agree": 3, "disagree": 0}, "on_each_pair's_order": {"agree": 3, "disagree": 0}, "mean_difference": 0.22, "mean_absolute_difference_as_percent_of_the_mean_size": 7.6, "mean_absolute_difference_in_changes_between_members_as_percent_of_their_mean_size": 13.3}}}]}